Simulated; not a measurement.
{"formula": "Sr2In3Bi3", "space_group": "Pmmm", "property": "surface energy and work function", "of": {"face": "(0 0 1)", "terminations": ["2 Bi, with Sr at 2.45 Å beneath it as cut", "Sr, with In at 0.20 Å beneath it as cut"]}, "method": {"name": "r²SCAN+rVV10 on a slab", "program": "dft", "known_error": "In our r²SCAN tests, work functions were 0.2 eV too low on average and up to 0.7 (37 faces of 16 crystals), and five elements' mean surface energies within 21% of measurement; compounds' are untested."}, "notes": ["The surface stress is rough: in our test on one face of a metal, it went from 0.8 to 1.9 N/m with the mesh and the thickness.", "The cut breaks 16.4 In–Bi (3.58 to 3.66 Å) and 16.4 Sr–Bi (3.44 to 3.52 Å) bonds per nm², for the two new faces together.", "The slab's two sides differ, so its energy and stress are their means, and any pair of numbers is in the order of the terminations.", "The slab is bare and stoichiometric. A learned potential (PET-OMat) chose its cut and starting positions, from which r²SCAN+rVV10 relaxed it, with its middle held. A reconstruction may have been missed, and no other thickness was tried.", "The values leave out spin–orbit coupling."], "values": {"mean_surface_energy_J_per_m2": 0.69, "work_function_eV": [4.63, 2.63], "mean_tensile_surface_stress_averaged_over_directions_N_per_m": 1.3, "outer_atoms_move_out_from_slab_middle_A": [{"Bi": 0.06}, {"Sr": 0.02}]}, "structure": {"cell": {"a": 4.817, "b": 5.058, "c": 9.866}, "sites": [["Sr", "2q", 0, 0, 0.2515], ["In", "1e", 0, 0.5, 0], ["In", "2t", 0.5, 0.5, 0.2312], ["Bi", "1b", 0.5, 0, 0], ["Bi", "1d", 0.5, 0, 0.5], ["Bi", "1g", 0, 0.5, 0.5]], "relaxed_in": "r²SCAN+rVV10", "starting_structure": "a calculated one from the Alexandria database", "slab": {"atoms": 16, "thickness_A": 19.7, "surface_cell": {"a": 4.82, "b": 5.06, "gamma": 90.0}}}, "ground_state": {"method": "r²SCAN+rVV10", "program": "dft", "energy_above_hull_meV_per_atom": 72, "magnetic_order": "none"}, "notes_on_the_results": {"notes": ["Another cut of this face gives 0.75 J/m², as the mean of its two sides.", "Another cut of this face gives 0.72 J/m²."]}, "run_times": {"this_property": ["The learned potential PET-OMat, first guess at the structure, which DFT may not use (8 atoms): 6 s on 4 vCPUs (Intel Xeon).", "The learned potential PET-OMat, screening and relaxations of candidate slabs, 3 runs (at most 112 atoms): from 22 s (1 face) to 3.8 min (12 faces) on 16 vCPUs, summing to 4.8 min.", "r²SCAN+rVV10 relaxation in a fixed cell, 6 runs (cell with vacuum): from 20 s (16 atoms, 64 k-points, 4 steps) to 3.5 min (32 atoms, 32 k-points, 12 steps) on 16 vCPUs, summing to 8.8 min.", "r²SCAN+rVV10 single point, 10 runs: from 9 s (8 atoms, 936 k-points) to 3.1 min (32 atoms, 66 k-points, cell with vacuum) on 16 vCPUs, summing to 10 min.", "Together these used 6.3 vCPU-hours.", "These runs were for 6 cuts of its faces together."]}}